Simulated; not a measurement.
{"formula": "GaBr2", "space_group": "Pnna", "property": "spin–orbit splittings at the band edges", "method": {"name": "r²SCAN with spin–orbit coupling", "program": "dft", "known_error": "In our tests on 11 semiconductors with no atom heavier than tellurium, r²SCAN's split-off energies were typically 5% under the measured ones (in Carrier and Wei, arXiv:cond-mat/0403409), while its gaps are usually too narrow, and its spin splittings have had only one test against measurement (Sakano et al., arXiv:1205.3005)."}, "notes": ["The bands, and so the gap, were made self-consistent with spin–orbit coupling, with no atom moved.", "The crystal has an inversion, which with time reversal keeps every level twofold, so no band's spins are split.", "Coordinates of k are in the reciprocal axes of the conventional cell.", "The remaining notes are on the crystal's structure and ground state.", "The gap of a halide in r²SCAN+rVV10 is typically 25 to 35% too narrow, by our tests."], "caution": "The crystal's structure or ground state is in some doubt; see the notes after the results.", "values": {"r²SCAN_gap_without_the_coupling_eV": 3.15, "r²SCAN_gap_with_the_coupling_eV": 3.14, "valence_top_at": "near k = (0, 0.33, 0)", "conduction_bottom_at": "Γ", "valence_spin_splitting_meV": 0, "valence_spin_splitting_coefficient_α_eV_Å": 0, "conduction_spin_splitting_meV": 0, "conduction_spin_splitting_coefficient_α_eV_Å": 0}, "structure": {"cell": {"a": 7.51, "b": 9.819, "c": 9.962}, "sites": [["Ga", "4c", 0.25, 0, 0.1808], ["Ga", "4d", 0.6422, 0.25, 0.25], ["Br", "8e", 0.0013, 0.0458, 0.3153], ["Br", "8e", 0.1635, 0.6859, 0.4512]], "relaxed_in": "r²SCAN+rVV10", "starting_structure": "a calculated one from the Materials Project"}, "ground_state": {"method": "r²SCAN+rVV10", "program": "dft", "energy_above_hull_meV_per_atom": 21, "magnetic_order": "none"}, "notes_on_the_results": {"notes": ["Without the coupling, neither edge is a threefold level that lies clear of the other bands, so no split-off energy is given.", "The remaining notes are on the crystal's structure and ground state.", "The crystal lies 21 meV per atom above another structure of this formula, one from Alexandria in space group C2/m."]}, "run_times": {"this_property": ["r²SCAN single point (24 atoms, 3×3×3 k-mesh): 19 s on 4 vCPUs (AMD EPYC).", "r²SCAN single point (24 atoms, 54 k-points): 11 s on 16 vCPUs (AMD EPYC).", "r²SCAN single point with band energies, 2 runs (24 atoms, 3×3×3 k-mesh): 13 s (bands at 11 k-points) and 15 s (bands at 48 k-points) on 16 vCPUs (AMD EPYC).", "r²SCAN+SOC single point with band energies (24 atoms, 3×3×3 k-mesh, with a search for the band edges over many further k-points): 33 s on 16 vCPUs (AMD EPYC).", "Together these used 20 vCPU-minutes."]}}